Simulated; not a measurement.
{"formula": "Cr2MnCo", "space_group": "F-43m", "property": "relaxed structure and formation energy", "method": {"name": "r²SCAN", "program": "dft", "known_error": "On magnetic metals in our tests, it missed measured formation enthalpies by 0.08 eV per atom and volumes by 2% on average. Its competing phases and elements may have used any of our builds. Put on one zero, their energies agreed within 0.13 meV per atom in nine of ten, but about one magnetic run in fifty ended in another state."}, "notes": ["A learned potential took the relaxation's first steps, and DFT finished it. No distortion of lower symmetry was looked for, except any that an order of spins or orbitals brings, so the crystal may be unstable against one.", "The hull is built from a list of measured and predicted phases of these elements, in the same method. Most of those were relaxed by a learned potential and then loosely by DFT, which in a few left the potential's cell as it was.", "In our tests the cohesive energies of 22 transition metals missed by 0.4 eV per atom on average, and a compound carries its elements' errors in proportion.", "The states at the Fermi level are averaged over about 0.1 eV.", "A label such as Cr1 counts that element's sites, in the structure's order.", "Our list of phases has no other structure of this formula, so none was compared.", "r²SCAN puts the magnetic metals Cr, Fe and Co too low in energy beside many of their compounds, so one that has been made can seem unstable, most of all where that element is among its competing phases. In our tests, the formation energies of CoSb, Co₂P, Zr₂Co, HfCo₂, FeGe, FeSi and Cr₃Si lay about 0.1 to 0.2 eV per atom above measured ones, but those of Pt's alloys with Cr or Fe (CrPt₃, FePt, FePt₃ and Fe₃Pt) lay about as far below.", "r²SCAN can give a metal moments that are too large, or that the real one lacks, and can choose the wrong order.", "r²SCAN's large moments on Cr made several metals' volumes over 5% too large in our tests."], "values": {"formation_energy_eV_per_atom": 0.026, "energy_above_hull_meV_per_atom": 120, "cohesive_energy_eV_per_atom": 3.71, "band_gap_eV": 0.0, "states_at_fermi_level_per_eV_per_atom": 0.78, "unenhanced_sommerfeld_coefficient_mJ_per_K2_per_mol_of_atoms": 1.85, "density_g_per_cm3": 7.26, "volume_Å3_per_atom": 12.46, "magnetic_order": "ferrimagnetic", "kind_of_order_is_decided_in_this_method": true, "net_moment_μB_per_formula_unit": 4.07, "dimensions_of_bonding": 3, "is_polar": false, "nearest_neighbours_Å": {"Cr–Co": 2.53, "Cr–Cr": 2.53, "Cr–Mn": 2.53}, "neighbours": {"Cr1": "4 Cr at 2.53 Å, 4 Co at 2.53 Å and 6 Mn at 2.92 Å", "Cr2": "4 Cr at 2.53 Å, 4 Mn at 2.53 Å and 6 Co at 2.92 Å", "Mn": "10 Cr (4 at 2.53 and 6 at 2.92 Å) and 4 Co at 2.53 Å", "Co": "10 Cr (4 at 2.53 and 6 at 2.92 Å) and 4 Mn at 2.53 Å"}, "lowest_mixture_of_other_formulas": [{"formula": "Cr", "share_of_atoms": 0.5}, {"formula": "MnCo2", "space_group": "Cmmm", "share_of_atoms": 0.25, "formation_energy_eV_per_atom": -0.151, "structure_is_from": "our own calculations"}, {"formula": "Mn2Co", "space_group": "I4/mmm", "share_of_atoms": 0.25, "formation_energy_eV_per_atom": -0.227, "structure_is_from": "our own calculations"}], "energy_above_that_mixture_meV_per_atom": 120}, "structure": {"cell": {"a": 5.842}, "sites": [["Cr", "4a", 0, 0, 0], ["Cr", "4c", 0.25, 0.25, 0.25], ["Mn", "4b", 0.5, 0.5, 0.5], ["Co", "4d", 0.75, 0.75, 0.75]], "relaxed_in": "r²SCAN", "before_relaxation": {"source": "a calculated one from the Open Quantum Materials Database", "space_group": "F-43m", "cell": {"a": 5.62}, "sites": [["Cr", "4a", 0, 0, 0], ["Cr", "4c", 0.25, 0.25, 0.25], ["Mn", "4b", 0.5, 0.5, 0.5], ["Co", "4d", 0.75, 0.75, 0.75]]}}, "notes_on_the_results": {"notes": ["The formation energy is relative to antiferromagnetic bcc Cr, antiferromagnetic δ-Mn (lower in r²SCAN than its usual form) and ferromagnetic fcc Co (lower in r²SCAN than its usual form)."]}, "run_times": {"relaxation_and_ground_state": ["The learned potential PET-OMat, first guess at the structure, which DFT may not use (4 atoms): 7 s on 4 vCPUs (AMD EPYC).", "r²SCAN single point (4 atoms, 6×6×6 k-mesh, spin-polarised): 20 s on 4 vCPUs (Intel Xeon).", "r²SCAN relaxation (4 atoms, 9×9×9 k-mesh, spin-polarised, 7 steps): 11 s on 4 vCPUs (AMD EPYC).", "r²SCAN relaxation, 3 runs (spin-polarised): from 23 s (8 atoms, 392 k-points, 7 steps) to 39 s (8 atoms, 392 k-points, 8 steps) on 16 vCPUs (Intel Xeon), summing to 88 s.", "r²SCAN single point, 21 runs (spin-polarised): from 5 s (4 atoms, 1,024 k-points, light settings) to 38 s (8 atoms, 512 k-points, light settings) on 4 vCPUs, summing to 5.4 min.", "r²SCAN single point with band energies (4 atoms, 16×16×16 k-mesh, bands at 145 k-points, spin-polarised): 13 s on 4 vCPUs (AMD EPYC).", "Together these used 48 vCPU-minutes."]}}